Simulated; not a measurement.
{"formula": "MgCdZn2Se4", "space_group": "I-42m", "property": "electronic permittivity and Born charges", "method": {"name": "HSE06 perturbation theory, with the ions held, on the structure from r²SCAN+rVV10", "program": "dft", "known_error": "In our tests of HSE06 on 19 crystals without moments, the electronic permittivity was typically 2% from the measured one, and at worst 35% too low."}, "notes": ["The indices and the reflectance, at normal incidence, hold well below the gap and above the vibrations, and the polarisability is by Clausius and Mossotti's relation. A single permittivity is a mean over directions, and the single index and the reflectance follow from the mean electronic permittivity. The principal indices are listed lowest first, and the birefringence is their spread.", "Tensors have x along a and y in the plane of a and b, and a Born tensor is that of the atom at its site's listed position, with a row for each direction of the field.", "The structure's stability wasn't tested in HSE06.", "The remaining notes are on the crystal's structure and ground state.", "The gap in r²SCAN+rVV10 is typically 20 to 30% too narrow, by our tests."], "structure": {"cell": {"a": 5.795, "c": 11.774}, "sites": [["Mg", "2a", 0, 0, 0], ["Cd", "2b", 0, 0, 0.5], ["Zn", "4d", 0, 0.5, 0.25], ["Se", "8i", 0.2438, 0.2438, 0.1343]], "relaxed_in": "r²SCAN+rVV10", "starting_structure": "a calculated one from the Alexandria database"}, "values": {"electronic_permittivity": 5.53, "refractive_index": 2.35, "principal_refractive_indices": [2.351, 2.353, 2.353], "birefringence": 0.002, "reflectance_below_the_gap": 0.163, "electronic_polarisability_Å3_per_formula_unit": 28.4, "electronic_permittivity_tensor": [[5.53, 0, 0], [0, 5.53, 0], [0, 0, 5.53]], "born_charges_e": [{"site": "Mg", "mean": 1.88, "tensor": [[1.8, 0, 0], [0, 1.8, 0], [0, 0, 2.06]]}, {"site": "Cd", "mean": 2.14, "tensor": [[2.01, 0, 0], [0, 2.01, 0], [0, 0, 2.39]]}, {"site": "Zn", "mean": 2.08, "tensor": [[2.18, -0.18, 0], [0.18, 2.18, 0], [0, 0, 1.87]]}, {"site": "Se", "mean": -2.04, "tensor": [[-2.04, 0.17, 0.02], [0.17, -2.04, 0.02], [-0.01, -0.01, -2.04]]}]}, "ground_state": {"method": "r²SCAN+rVV10", "program": "dft", "energy_above_hull_meV_per_atom": 22, "magnetic_order": "none"}, "run_times": {"this_property": ["HSE06 single point (8 atoms, 3×3×3 k-mesh): 17 s on 16 vCPUs (AMD EPYC).", "HSE06 DFPT permittivity and Born charges with their ground state (8 atoms, 3×3×3 k-mesh, 4×4×4 k-mesh for the field's response in a reduced basis, 8×8×8 k-mesh for the sum of the electric susceptibility, 2×2×2 k-mesh for the exact exchange in that response): 5.8 min on 32 vCPUs (AMD EPYC).", "Together these used 3.1 vCPU-hours."]}}